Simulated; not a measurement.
{"molecule": "Co(NO)", "what": "The cross section and rate for the ionisation of nitrosylcobalt by electrons, with its polarisability, in the gas", "formula": "CoNO", "ligands": {"NO": "nitrosyl"}, "about": "Each species is calculated as one molecule in vacuum, in its lowest form found. Molecules are chosen to fill series, and some have never been made.", "series": ["The ions of M(NO), in the gas", "The ions of CoL (L neutral), in the gas", "The ions of Co(CO)ₙ(NO), in the gas"], "method": {"structure": "The lowest form found of the neutral, a singlet, from starts that the learned potential OrbMol-v2 proposed. It was relaxed in ωB97X-D3(BJ), in PySCF.", "cross_section": "The binary-encounter-Bethe (BEB) model of Kim and Rudd (Phys. Rev. A 50, 3954), a formula with no fitted constant, on the binding and kinetic energies of Hartree–Fock orbitals from PySCF 2.15.1. Those are in def2-TZVP. The level with the largest share (36%) of the orbital that ωB97X-D3(BJ)'s ion lacks is moved to ωB97M-V's vertical ionisation energy, as is any that lies above that, and the others keep Hartree–Fock's energies, which are often too deep. The rates depend strongly on those levels, so they're rougher than the peak. It's the total over all the ions that a collision gives, but leaves out excitation followed by autoionisation. Orbitals of like energies are listed together. Atoms beyond Ne have that basis uncontracted, and SBKJC core potentials, after Huo and Kim (Chem. Phys. Lett. 319, 576). Ionisation from those cores is left out.", "on_G₀W₀'s_levels": "The same sum, on ωB97X-D3(BJ)'s orbitals in that basis, with their binding energies from PySCF's G₀W₀ (density-fitted, by analytic continuation), and with no level moved. Each estimates a band of the photoelectron spectrum, without spin–orbit coupling, though beyond about 20 eV a real band often breaks up into satellites. Levels that DFT puts deeper than 40 eV only keep DFT's energies, and are marked so. A level's make-up is Löwdin's, in the free atoms' orbitals. Each spin has levels of its own, which only roughly stand for the ion's multiplets.", "dipole_and_polarisability": "ωB97M-V without its VV10 term, in PySCF, with all electrons in x2c-TZVPPall and diffuse functions. The polarisability is the electronic part alone, from the dipole in small static fields."}, "checks_against_measurements": ["On 1 measured peak cross section of a transition metal's compound, BEB on Hartree–Fock's levels is off by 0.30 Å² (2.0%), but that is too few to judge. BEB on G₀W₀'s levels is off by 9.7%.", "The rates, and the cross sections away from the peak, aren't checked.", "On 23 measured first photoelectron bands of transition metals' compounds (mostly closed shells), G₀W₀ is off by a mean of 0.25 eV (2.6%) and at most 0.7 eV, which passes the limit of 5% that was set beforehand. Their deeper levels aren't checked.", "On 16 measured polarisabilities (of hydrides, halides, three metallocenes and OsO4), ωB97M-V is off by a mean of 0.31 Å³ (3.6%), which passes the limit of 6% that was set beforehand, as do its trends. It had no case like this one, so this counts as unchecked."], "doubts": ["Some of these results are doubtful; see the notes after them."], "vertical_ionisation_energy_eV": {"ωB97M-V": 7.35, "PBE0-D3(BJ)": 7.44, "r²SCAN-D4": 7.53, "B2GP-PLYP-D3(BJ)": 6.71, "CCSD(T)": 7.19}, "Hartree–Fock_orbitals_[binding_eV,kinetic_eV,electrons]": [[8.1, 18.0, 1], [10.4, 68.7, 2], [13.2, 52.8, 2], [16.5, 141.2, 1], [16.9, 68.8, 1], [16.9, 204.4, 2, "moved to the ionisation energy"], [17.6, 212.5, 2], [19.0, 59.8, 1], [19.1, 99.7, 1], [19.2, 207.9, 1], [19.8, 217.6, 1], [20.0, 109.2, 1], [22.5, 73.3, 1], [27.0, 76.6, 1], [38.6, 71.4, 1], [41.4, 76.2, 1], [80.6, 114.6, 2], [83.3, 115.4, 2], [85.5, 115.5, 2], [124.9, 60.5, 1], [127.8, 60.7, 1], [424.6, 602.0, 2], [560.3, 794.5, 2]], "BEB_cross_section_Å²": {"8 eV": 0.0379, "10 eV": 0.449, "12 eV": 0.969, "15 eV": 1.75, "20 eV": 2.91, "30 eV": 4.7, "50 eV": 6.28, "70 eV": 6.77, "100 eV": 6.84, "200 eV": 5.98, "500 eV": 3.93, "1000 eV": 2.52}, "its_peak": {"eV": 90, "Å²": 6.86}, "BEB_rate_coefficient_for_Maxwellian_electrons_m³_per_s": {"kT = 2 eV": {"value": 5e-16, "with_the_methods'_highest_and_lowest_ionisation_energies": [4.9e-16, 5.9e-16]}, "kT = 3 eV": {"value": 2.7e-15, "with_the_methods'_highest_and_lowest_ionisation_energies": [2.7e-15, 3e-15]}, "kT = 5 eV": {"value": 1.3e-14, "with_the_methods'_highest_and_lowest_ionisation_energies": [1.3e-14, 1.4e-14]}, "kT = 10 eV": {"value": 5.2e-14, "with_the_methods'_highest_and_lowest_ionisation_energies": [5.2e-14, 5.5e-14]}}, "on_G₀W₀'s_levels": {"G₀W₀_levels_[binding_eV,kinetic_eV,electrons,make-up]": [[7.4, 57.6, 1, "45% Co 4s, 22% N 2p"], [8.4, 80.3, 1, "43% N 2p, 37% O 2p"], [8.5, 132.7, 1, "55% Co 3d"], [9.2, 179.1, 1, "84% Co 3d"], [9.3, 201.6, 1, "98% Co 3d"], [9.9, 181.7, 1, "79% Co 3d"], [10.4, 191.8, 1, "85% Co 3d"], [10.6, 212.0, 1, "99% Co 3d"], [11.1, 192.0, 1, "83% Co 3d"], [11.4, 214.3, 1, "98% Co 3d"], [14.0, 68.6, 2, "44% O 2p, 39% N 2p"], [15.6, 77.4, 1, "41% O 2p, 26% N 2p"], [15.8, 56.2, 1, "56% O 2p, 41% N 2p"], [15.8, 61.9, 1, "48% O 2p, 36% N 2p"], [16.4, 64.3, 1, "48% O 2p, 34% N 2p"], [20.0, 75.8, 1, "37% N 2s, 23% O 2s"], [21.9, 75.9, 1, "41% N 2s, 24% O 2s"], [33.5, 74.1, 1, "49% O 2s, 26% N 2s"], [34.9, 76.2, 1, "51% O 2s, 26% N 2s"], [67.0, 113.3, 3, "100% Co 3p", "DFT's"], [70.1, 114.6, 3, "100% Co 3p", "DFT's"], [105.1, 59.7, 1, "99% Co 3s", "DFT's"], [108.0, 60.2, 1, "99% Co 3s", "DFT's"], [394.1, 601.5, 2, "100% N 1s", "DFT's"], [524.2, 793.8, 2, "100% O 1s", "DFT's"]], "BEB_cross_section_Å²": {"8 eV": 0.0544, "10 eV": 0.407, "12 eV": 0.927, "15 eV": 1.73, "20 eV": 3.12, "30 eV": 5.17, "50 eV": 7.07, "70 eV": 7.74, "100 eV": 7.96, "200 eV": 7.1, "500 eV": 4.72, "1000 eV": 3.03}, "its_peak": {"eV": 97, "Å²": 7.96}, "BEB_rate_coefficient_for_Maxwellian_electrons_m³_per_s": {"kT = 2 eV": 4.8e-16, "kT = 3 eV": 2.7e-15, "kT = 5 eV": 1.3e-14, "kT = 10 eV": 5.7e-14}, "agreement": "Its first level, at 7.38 eV, is within 1% of ωB97M-V's vertical ionisation energy. Its peak is 16% above that on Hartree–Fock's levels, and its rate at kT = 3 eV is 1% below theirs."}, "in_ωB97M-V": {"dipole_moment_D": 3.53, "mean_polarisability_Å³": 10.4}, "atoms_in_ωB97X-D3(BJ)_Å": "Co 0.000 0.000 0.000; N -1.202 -1.100 -0.631; O -1.605 -2.203 -0.409", "notes_on_the_results": {"doubts": ["Hartree–Fock settled in another electronic state than DFT's, so the sum on its levels is rougher than usual.", "The double hybrid lies 0.64 eV outside the other functionals' range for the vertical ionisation energy. Either side may be wrong, as where one determinant describes a species badly.", "The methods disagree on the spin of Co(NO): the triplet is lower in r²SCAN-D4 and B2GP-PLYP-D3(BJ), by up to 0.36 eV. The relaxed Co(NO) is taken as the singlet in every method.", "In ωB97M-V, Co(NO) is a mixture of spins (⟨S²⟩ is 1.95, against 0.00 for a pure singlet), and no energy is corrected for that.", "The run of Co(NO) with spin–orbit coupling didn't converge in its own spin, so its values lack that shift.", "In ωB97M-V, Co(NO)⁺ at the neutral's structure is a mixture of spins (⟨S²⟩ is 1.63, against 0.75 for a pure doublet), and no energy is corrected for that."]}, "run_times": ["ωB97X-D3(BJ) relaxations of a neutral species, with its vibrations, and its single points in four functionals and with spin–orbit coupling, and its ions at that structure, its Hartree–Fock orbitals and its dipole in small fields, in PySCF (3 atoms): 657 s on 4 vCPUs (AMD EPYC).", "ωB97X-D3(BJ) single points of a neutral and its cation, with the neutral's Hartree–Fock orbitals and G0W0 levels, in PySCF (3 atoms): 90 s on 4 vCPUs (AMD EPYC)."]}